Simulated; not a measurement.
{"formula": "Ag2CdSnBr6", "space_group": "R3", "property": "spin–orbit splittings at the band edges", "method": {"name": "r²SCAN with spin–orbit coupling", "program": "dft", "known_error": "In our tests on 11 semiconductors with no atom heavier than tellurium, r²SCAN's split-off energies were typically 5% under the measured ones (in Carrier and Wei, arXiv:cond-mat/0403409), while its gaps are usually too narrow, and its spin splittings have had only one test against measurement (Sakano et al., arXiv:1205.3005)."}, "notes": ["The bands, and so the gap, were made self-consistent with spin–orbit coupling, with no atom moved.", "Coordinates of k are in the reciprocal axes of the conventional cell.", "The remaining notes are on the crystal's structure and ground state.", "r²SCAN+rVV10 puts Cu's and Ag's filled d levels too high, so such a compound's gap is typically 1 to 2 eV too narrow, and can close."], "structure": {"cell": {"a": 7.12, "c": 19.647}, "sites": [["Ag", "3a", 0, 0, 0], ["Ag", "3a", 0, 0, 0.4914], ["Cd", "3a", 0, 0, 0.6825], ["Sn", "3a", 0, 0, 0.1859], ["Br", "9b", 0.0135, 0.6988, 0.5927], ["Br", "9b", 0.0085, 0.3345, 0.7548]], "relaxed_in": "r²SCAN+rVV10", "starting_structure": "a calculated one from the Alexandria database"}, "values": {"r²SCAN_gap_without_the_coupling_eV": 2.36, "r²SCAN_gap_with_the_coupling_eV": 2.32, "valence_top_at": "near k = (0, 0.46, 0.92)", "conduction_bottom_at": "zone-boundary point k = (0.5, 0, 0.5)", "valence_spin_splitting_meV": 11, "valence_spin_splitting_coefficient_α_eV_Å": 0.16, "conduction_spin_splitting_meV": 0, "conduction_spin_splitting_coefficient_α_eV_Å": 0.08}, "ground_state": {"method": "r²SCAN+rVV10", "program": "dft", "energy_above_hull_meV_per_atom": 42, "magnetic_order": "none"}, "notes_on_the_results": {"notes": ["Without the coupling, neither edge is a threefold level that lies clear of the other bands, so no split-off energy is given.", "Spins at the valence edge: the band's two branches lie 11 meV apart. The edge lies 0.050 Å⁻¹ from the zone-boundary point k = (0, 0.5, 1), where time reversal makes them meet, and 2.6 meV higher than the band there. Near that point they part by 2αk, with a linear coefficient α of 0.16 eV Å roughly along [1 3 −1] and 0.11 across it. The spins mix Rashba's pattern with a radial one. Their component along any one axis makes up at most 60% of their squared length, with each direction of k weighted by its splitting squared. The points that are equivalent to it, or nearly, have other axes, and over them all the share is 42%. Rashba's pattern makes up 28% of the spins' squared length, with the same weights.", "Spins at the conduction edge: the band's two branches lie within 1 meV of each other. Near the zone-boundary point k = (0.5, 0, 0.5) they part by 2αk, with a linear coefficient α of 0.08 eV Å roughly along [2 1 0], under 0.05 along [1 3 −1], and next to nothing at right angles to both. The spins mix Rashba's pattern with a radial one. Their component along any one axis makes up at most 84% of their squared length, with each direction of k weighted by its splitting squared. The points that are equivalent to it, or nearly, have other axes, and over them all the share is 40%. Rashba's pattern makes up 51% of the spins' squared length, with the same weights."]}, "run_times": {"this_property": ["r²SCAN single point, 2 runs (10 atoms): 5 s (50 k-points) and 16 s (162 k-points) on 4 vCPUs.", "r²SCAN single point with band energies, 3 runs (10 atoms, 50 k-points): from 8 s (bands at 15 k-points) to 15 s (bands at 32 k-points) on 4 vCPUs, summing to 38 s.", "r²SCAN+SOC single point with band energies (10 atoms, 50 k-points, with a search for the band edges over many further k-points): 49 s on 16 vCPUs (Intel Xeon).", "Together these used 17 vCPU-minutes."]}}